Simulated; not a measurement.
{"formula": "Na6CdF8", "space_group": "Fm-3m", "property": "relaxed structure and formation energy", "method": {"name": "r²SCAN", "program": "dft", "known_error": "On oxides and halides in our tests, it missed measured formation enthalpies by 0.07 eV per atom and volumes by 1% on average. Its competing phases and elements may have used any of our builds. Put on one zero, their energies agreed within 0.13 meV per atom in nine of ten, but about one magnetic run in fifty ended in another state."}, "notes": ["A learned potential took the relaxation's first steps, and DFT finished it. No distortion of lower symmetry was looked for, except any that an order of spins or orbitals brings, so the crystal may be unstable against one.", "The hull is built from a list of measured and predicted phases of these elements, in the same method. Most of those were relaxed by a learned potential and then loosely by DFT, which in a few left the potential's cell as it was.", "A label such as F1 counts that element's sites, in the structure's order.", "The formation energy is relative to bcc Na, hcp Cd and F₂ molecules.", "Our list of phases has no other structure of this formula, so none was compared.", "The gap of a halide in r²SCAN is typically 25 to 35% too narrow, by our tests."], "values": {"formation_energy_eV_per_atom": -2.831, "energy_above_hull_meV_per_atom": 29, "cohesive_energy_eV_per_atom": 3.8, "band_gap_eV": 5.49, "gap_is_direct": true, "least_direct_gap_eV": 5.49, "density_g_per_cm3": 3.31, "volume_Å3_per_atom": 13.44, "magnetic_order": "none", "dimensions_of_bonding": 3, "is_polar": false, "nearest_neighbours_Å": {"Cd–F": 2.2, "Na–F": 2.33}, "neighbours": {"Na": "6 F at 2.33 Å [NaF₆ octahedron, angles 84 to 96°]", "Cd": "6 F at 2.20 Å [CdF₆ octahedron]", "F1": "6 Na at 2.33 Å", "F2": "1 Cd at 2.20 Å and 4 Na at 2.33 Å"}, "shortest_distances_of_other_pairs_Å": {"Na–Na": 3.29, "Na–Cd": 3.29}, "lowest_mixture_of_other_formulas": [{"formula": "NaF", "space_group": "Fm-3m", "share_of_atoms": 0.8, "formation_energy_eV_per_atom": -2.951, "structure_is_from": "the Materials Project"}, {"formula": "CdF2", "space_group": "Fm-3m", "share_of_atoms": 0.2, "formation_energy_eV_per_atom": -2.495, "structure_is_from": "the Materials Project"}], "energy_above_that_mixture_meV_per_atom": 29}, "structure": {"cell": {"a": 9.309}, "sites": [["Na", "24d", 0, 0.25, 0.25], ["Cd", "4a", 0, 0, 0], ["F", "8c", 0.25, 0.25, 0.25], ["F", "24e", 0.2368, 0, 0]], "relaxed_in": "r²SCAN", "before_relaxation": {"source": "a calculated one, made by putting other elements into a structure from the Materials Project or the Crystallography Open Database and relaxing it with the learned potential PET-OMat", "space_group": "Fm-3m", "cell": {"a": 9.521}, "sites": [["Na", "24d", 0, 0.25, 0.25], ["Cd", "4a", 0, 0, 0], ["F", "8c", 0.25, 0.25, 0.25], ["F", "24e", 0.2356, 0, 0]]}}, "notes_on_the_results": {"notes": ["Through its 6 F, Na shares edges with 8 Na and 2 Cd, and corners with 6 Na (Na–F–Na 174 to 180°). Through its 6 F, Cd shares edges with 12 Na.", "The relaxed crystal is itself among the listed phases, one from Alexandria.", "No moments survive from a start with parallel spins.", "The band gap is direct, at Γ. The valence bands are as high at X, to within 0.01 eV."]}, "run_times": {"relaxation_and_ground_state": ["The learned potential PET-MAD, first guess at the structure, which DFT may not use (15 atoms): 12 s on 4 vCPUs (AMD EPYC).", "r²SCAN single point, 2 runs (15 atoms): 6 s (4×4×4 k-mesh, spin-polarised) and 10 s (6×6×6 k-mesh) on 4 vCPUs (Intel Xeon).", "r²SCAN relaxation (15 atoms, 4×4×4 k-mesh, 5 steps): 12 s on 4 vCPUs (Intel Xeon).", "r²SCAN single point with band energies, 2 runs (15 atoms, 4×4×4 k-mesh): 7 s (bands at 11 k-points) and 12 s (bands at 32 k-points) on 4 vCPUs (Intel Xeon).", "Together these used 3.9 vCPU-minutes."]}}